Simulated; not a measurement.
{"formula": "V2MoMn3", "space_group": "P4/mmm", "property": "relaxed structure and formation energy", "method": {"name": "r²SCAN", "program": "dft", "known_error": "On magnetic metals in our tests, it missed measured formation enthalpies by 0.08 eV per atom and volumes by 2% on average. Its competing phases and elements may have used any of our builds. Put on one zero, their energies agreed within 0.13 meV per atom in nine of ten, but about one magnetic run in fifty ended in another state."}, "notes": ["A learned potential took the relaxation's first steps, and DFT finished it. No distortion of lower symmetry was looked for, except any that an order of spins or orbitals brings, so the crystal may be unstable against one.", "The hull is built from a list of measured and predicted phases of these elements, in the same method. Most of those were relaxed by a learned potential and then loosely by DFT, which in a few left the potential's cell as it was.", "In our tests the cohesive energies of 22 transition metals missed by 0.4 eV per atom on average, and a compound carries its elements' errors in proportion.", "The states at the Fermi level are averaged over about 0.1 eV.", "A label such as Mn1 counts that element's sites, in the structure's order.", "The formation energy is relative to bcc V, bcc Mo and antiferromagnetic δ-Mn (lower in r²SCAN than its usual form).", "Our list of phases has no other structure of this formula, so none was compared.", "r²SCAN can give a metal moments that are too large, or that the real one lacks, and can choose the wrong order.", "r²SCAN's large moments on V made several metals' volumes over 5% too large in our tests."], "values": {"formation_energy_eV_per_atom": -0.069, "energy_above_hull_meV_per_atom": 88, "cohesive_energy_eV_per_atom": 4.18, "band_gap_eV": 0.0, "states_at_fermi_level_per_eV_per_atom": 0.81, "unenhanced_sommerfeld_coefficient_mJ_per_K2_per_mol_of_atoms": 1.92, "density_g_per_cm3": 7.44, "volume_Å3_per_atom": 13.49, "magnetic_order": "ferrimagnetic", "kind_of_order_is_decided_in_this_method": true, "net_moment_μB_per_formula_unit": 2.03, "dimensions_of_bonding": 3, "is_polar": false, "nearest_neighbours_Å": {"V–Mn": 2.57, "Mo–Mn": 2.64}, "neighbours": {"V": "8 Mn (4 at 2.57 and 4 at 2.58 Å), 5 V (4 at 2.97 and 1 at 3.00 Å) and 1 Mo at 3.09 Å", "Mo": "8 Mn at 2.64 Å, 4 Mo at 2.97 Å and 2 V at 3.09 Å", "Mn1": "8 V at 2.58 Å and 6 Mn (4 at 2.97 and 2 at 2.98 Å)", "Mn2": "4 V at 2.57 Å, 4 Mo at 2.64 Å and 5 Mn (4 at 2.97 and 1 at 2.98 Å)"}, "lowest_mixture_of_other_formulas": [{"formula": "VMn2", "space_group": "I4/mmm", "share_of_atoms": 0.6, "formation_energy_eV_per_atom": -0.161, "structure_is_by_analogy": true}, {"formula": "VMn", "space_group": "Pm-3m", "share_of_atoms": 0.2, "formation_energy_eV_per_atom": -0.224, "structure_is_from": "the Materials Project"}, {"formula": "VMo5", "space_group": "Cmmm", "share_of_atoms": 0.2, "formation_energy_eV_per_atom": -0.078, "structure_is_from": "Alexandria"}], "energy_above_that_mixture_meV_per_atom": 88}, "structure": {"cell": {"a": 2.971, "c": 9.171}, "sites": [["V", "2g", 0, 0, 0.3364], ["Mo", "1a", 0, 0, 0], ["Mn", "1d", 0.5, 0.5, 0.5], ["Mn", "2h", 0.5, 0.5, 0.1751]], "relaxed_in": "r²SCAN", "before_relaxation": {"source": "a calculated one from the Alexandria database", "space_group": "P4/mmm", "cell": {"a": 2.895, "c": 8.851}, "sites": [["V", "2g", 0, 0, 0.3381], ["Mo", "1a", 0, 0, 0], ["Mn", "1d", 0.5, 0.5, 0.5], ["Mn", "2h", 0.5, 0.5, 0.1801]]}}, "run_times": {"relaxation_and_ground_state": ["The learned potential PET-OMat, first guess at the structure, which DFT may not use (6 atoms): 13 s on 4 vCPUs (Intel Xeon).", "r²SCAN single point, 8 runs (spin-polarised): from 16 s (6 atoms, 128 k-points) to 9.2 min (12 atoms, 200 k-points, light settings) on 4 vCPUs, summing to 36 min.", "r²SCAN single point, 2 runs (12 atoms, 216 k-points, spin-polarised, light settings): 90 s to 1.7 min each on 16 vCPUs (AMD EPYC).", "r²SCAN relaxation, 2 runs (6 atoms, 486 k-points): 11 s (9 steps) and 31 s (spin-polarised, 8 steps) on 4 vCPUs (AMD EPYC).", "r²SCAN relaxation (6 atoms, 1,152 k-points, 5 steps): 8 s on 16 vCPUs (AMD EPYC).", "r²SCAN single point, 29 runs: from 6 s (6 atoms, 392 k-points, light settings) to 40 s (12 atoms, 216 k-points, spin-polarised, light settings) on 4 vCPUs, summing to 8.8 min.", "r²SCAN single point, 2 runs (12 atoms, 200 k-points, spin-polarised, light settings): 14 to 16 s each on 16 vCPUs (AMD EPYC).", "r²SCAN single point with band energies (6 atoms, 1,152 k-points, bands at 247 k-points, spin-polarised): 10 s on 16 vCPUs (AMD EPYC).", "Together these used 4.1 vCPU-hours."]}}